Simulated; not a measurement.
{"formula": "Pd3AuIn", "space_group": "Cmcm", "property": "Bader charges", "method": {"name": "r²SCAN, with Bader's analysis of the density", "program": "our DFT code", "known_error": "In our tests on over 100 crystals, our DFT code's and VASP's mean charges of an element differed by 0.01 e in the median, and by about 0.3 e at most, in perchlorates, where our DFT code's match a calculation with all the electrons."}, "notes": ["A Bader charge is not an oxidation state: in a salt it's usually smaller, and in an alloy it also counts how the atoms share the space.", "Our own script averages the atoms' charges, and gives any maximum of the density on a bond between two like atoms of a non-metal or metalloid to those atoms.", "Electrons between the atoms, as in an electride, count as an atom's unless the density has a maximum there.", "The values leave out spin–orbit coupling."], "values": {"mean_charges_e": {"Pd": -0.17, "Au": -0.35, "In": 0.87}, "mean_basin_volumes_Å3": {"Pd": 16.3, "Au": 19.5, "In": 15.5}}, "structure": {"cell": {"a": 4.613, "b": 12.71, "c": 5.716}, "sites": [["Pd", "4c", 0, 0.0003, 0.25], ["Pd", "8f", 0, 0.1874, 0.5032], ["Au", "4c", 0, 0.3802, 0.25], ["In", "4c", 0, 0.6184, 0.25]], "relaxed_in": "r²SCAN", "starting_structure": "a calculated one from the Alexandria database"}, "ground_state": {"method": "r²SCAN", "program": "our DFT code", "energy_above_hull_meV_per_atom": 88, "magnetic_order": "none"}, "run_times": {"this_property": ["Our DFT code, r²SCAN single point with Bader charges (10 atoms, 576 k-points): 28 s on 4 vCPUs (AMD EPYC)."]}}